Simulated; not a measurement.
{"formula": "V4Mo2Al3", "space_group": "C2/m", "property": "plasma frequency and Fermi velocity", "method": {"name": "r²SCAN", "program": "The DFT code and BoltzTraP2 26.3.1", "known_error": "In our tests on 28 metals, its plasma frequencies missed the measured ones by 13% in the median and were mostly too high, most of all in the magnets Fe and FeSn, at 1.7 and 2.6 times the measured."}, "notes": ["BoltzTraP2 interpolated the bands from 482 irreducible k-points. The sums over the Fermi surface are at 300 K, without spin–orbit coupling. The plasma frequency is Drude's, unscreened. All electrons are taken to have one mean free path λ, which isn't calculated. Correlations that make electrons heavier are left out.", "These are the figures of the magnetic order that is given, and can change much with that order."], "caution": "The crystal's structure or ground state is in some doubt; see the notes after the results.", "values": {"plasma_frequency_eV": 2.24, "rms_fermi_velocity_1e5_m_per_s": 1.84, "resistivity_times_mean_free_path_1e-16_ohm_m2": 20.4, "lowest_plasma_frequency_eV": 1.84, "highest_plasma_frequency_eV": 2.44, "resistivity_times_mean_free_path_along_best_axis_1e-16_ohm_m2": 18.3, "resistivity_times_mean_free_path_along_worst_axis_1e-16_ohm_m2": 24.5}, "structure": {"cell": {"a": 12.69, "b": 3.176, "c": 6.808, "beta": 107.73}, "sites": [["V", "4i", 0.2026, 0, 0.3337], ["V", "4i", 0.3252, 0, 0.9843], ["Mo", "4i", 0.451, 0, 0.6541], ["Al", "2a", 0, 0, 0], ["Al", "4i", 0.1311, 0, 0.6847]], "relaxed_in": "r²SCAN", "starting_structure": "a calculated one from the Alexandria database"}, "ground_state": {"method": "r²SCAN", "program": "dft", "energy_above_hull_meV_per_atom": 88, "magnetic_order": "antiferromagnetic"}, "notes_on_the_results": {"notes": ["The plasma frequency is 2.44 eV along [10−1], 2.40 along b and 1.84 at 24° from the normal to the ab plane, with a root mean square of 2.24. On their own k-mesh, these sums have 0.83 states per eV and atom at the Fermi level.", "The resistivity times λ is 18.3 × 10⁻¹⁶ Ω m² at 15° from [10−1], 19.4 along b and 24.5 at 20° from [101], with a harmonic mean of 20.4.", "The remaining notes are on the crystal's structure and ground state.", "Only some starts reach its moments, and DFT often gives such a metal moments that the real one lacks, so this one's may not be real."]}, "run_times": {"this_property": ["r²SCAN single point with band energies, 3 runs (9 atoms, 768 k-points, spin-polarised): from 39 s (bands at 168 k-points) to 54 s (bands at 482 k-points) on 16 vCPUs (AMD EPYC), summing to 2.4 min.", "BoltzTraP2, band interpolation and Boltzmann transport, 2 runs (9 atoms, 12 bands): 7 s (168 irreducible k-points) and 7 s (482 irreducible k-points) on 4 vCPUs (AMD EPYC).", "Together these used 39 vCPU-minutes."]}}